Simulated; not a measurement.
{"formula": "Ba6RhS2Br3", "space_group": "C2/m", "property": "relaxed structure and formation energy", "method": {"name": "r²SCAN+rVV10", "program": "dft", "known_error": "On compounds with a large volume per atom in our tests, it missed measured formation enthalpies by 0.06 eV per atom and volumes by 1.7% on average. Its competing phases and elements may have used any of our builds. Put on one zero, their energies agreed within 0.13 meV per atom in nine of ten, but about one magnetic run in fifty ended in another state."}, "notes": ["A learned potential took the relaxation's first steps, and DFT finished it. No distortion of lower symmetry was looked for, except any that an order of spins or orbitals brings, so the crystal may be unstable against one.", "In our tests the cohesive energies of 22 transition metals missed by 0.4 eV per atom on average, and a compound carries its elements' errors in proportion.", "The states at the Fermi level are averaged over about 0.1 eV.", "A label such as Ba1 counts that element's sites, in the structure's order.", "Our list of phases has no other structure of this formula, so none was compared."], "values": {"formation_energy_eV_per_atom": -1.828, "energy_above_hull_meV_per_atom": 15, "cohesive_energy_eV_per_atom": 4.31, "band_gap_eV": 0.0, "states_at_fermi_level_per_eV_per_atom": 0.52, "unenhanced_sommerfeld_coefficient_mJ_per_K2_per_mol_of_atoms": 1.22, "density_g_per_cm3": 4.87, "volume_Å3_per_atom": 35.0, "magnetic_order": "antiferromagnetic", "kind_of_order_is_decided_in_this_method": false, "net_moment_μB_per_formula_unit": 0.0, "dimensions_of_bonding": 3, "is_polar": false, "nearest_neighbours_Å": {"Ba–Rh": 2.98, "Ba–S": 3.14, "Ba–Br": 3.38}, "neighbours": {"Ba1": "2 S at 3.15 Å, 1 Rh at 3.18 Å and 3 Br (1 at 3.44 and 2 at 3.45 Å)", "Ba2": "1 Rh at 2.98 Å, 2 S at 3.14 and 3.20 Å and 3 Br (1 at 3.38, 1 at 3.45 and 1 at 3.47 Å)", "Rh": "6 Ba (4 at 2.98 and 2 at 3.18 Å) [octahedron]", "S": "6 Ba (2 at 3.14, 2 at 3.15 and 2 at 3.20 Å)", "Br1": "6 Ba (4 at 3.38 and 2 at 3.44 Å)", "Br2": "6 Ba (4 at 3.45 and 2 at 3.47 Å)"}, "lowest_mixture_of_other_formulas": [{"formula": "Ba4RhSBr2", "space_group": "P2/m", "share_of_atoms": 0.602, "formation_energy_eV_per_atom": -1.664, "structure_is_from": "Alexandria"}, {"formula": "Ba6S5Br", "space_group": "C2/m", "share_of_atoms": 0.22, "formation_energy_eV_per_atom": -2.381, "structure_is_from": "Alexandria"}, {"formula": "BaBr2", "space_group": "Pnma", "share_of_atoms": 0.122, "formation_energy_eV_per_atom": -2.556, "structure_is_from": "the Materials Project"}, {"formula": "Ba6Rh", "space_group": "Pnma", "share_of_atoms": 0.057, "formation_energy_eV_per_atom": null, "structure_is_from": "Alexandria"}], "energy_above_that_mixture_meV_per_atom": 15}, "structure": {"cell": {"a": 7.958, "b": 13.633, "c": 8.219, "beta": 109.59}, "sites": [["Ba", "4i", 0.2584, 0, 0.7778], ["Ba", "8j", 0.2295, 0.1579, 0.2122], ["Rh", "2a", 0, 0, 0], ["S", "4g", 0, 0.3315, 0], ["Br", "2d", 0, 0.5, 0.5], ["Br", "4h", 0, 0.1738, 0.5]], "relaxed_in": "r²SCAN+rVV10", "before_relaxation": {"source": "a calculated one from the Alexandria database", "space_group": "C2/m", "cell": {"a": 8.03, "b": 13.884, "c": 8.388, "beta": 108.71}, "sites": [["Ba", "4i", 0.2541, 0, 0.7879], ["Ba", "8j", 0.2322, 0.1616, 0.211], ["Rh", "2a", 0, 0, 0], ["S", "4g", 0, 0.3333, 0], ["Br", "2d", 0, 0.5, 0.5], ["Br", "4h", 0, 0.1699, 0.5]]}}, "notes_on_the_results": {"notes": ["The hull is built from a list of measured and predicted phases of these elements, in the same method. Most of those were relaxed by a learned potential and then loosely by DFT, which in a few left the potential's cell as it was. Unlike the crystal, the competing phases and elements weren't searched for opposed orders of spins that no one atom holds, which could lower some of them.", "Through its 2 S and 3 Br, each Ba shares edges with 8 Ba, and corners with 9 Ba (Ba–S/Br–Ba 79 to 180°). That count leaves out Rh.", "The formation energy is relative to bcc Ba, fcc Rh, orthorhombic S₈ and solid Br₂.", "The relaxed crystal is itself among the listed phases, one from Alexandria.", "The magnetic order is undecided, since the lowest states are too close to rank with confidence. Each spin is spread over several atoms or lies between them. The spin density's absolute value adds up to 1.69 μB per formula unit, and the moments within atomic spheres, without their signs, to 0.45. The state that counts as parallel spins has a net moment of 1.79 μB per formula unit. DFT often gives a metal weak moments that the real one lacks, so this one's may not be real."]}, "run_times": {"relaxation_and_ground_state": ["The learned potential PET-MAD, first guess at the structure, which DFT may not use (12 atoms): 15 s on 4 vCPUs (Intel Xeon).", "r²SCAN+rVV10 single point (12 atoms, 3×3×3 k-mesh, spin-polarised): 21 s on 4 vCPUs (Intel Xeon).", "r²SCAN+rVV10 single point, 11 runs: from 6 s (12 atoms, 5×5×5 k-mesh, light settings) to 43 s (12 atoms, 5×5×5 k-mesh, spin-polarised, light settings) on 16 vCPUs, summing to 4.6 min.", "r²SCAN+rVV10 relaxation, 2 runs (12 atoms, 100 k-points): 30 s (8 steps) and 82 s (spin-polarised, 11 steps) on 16 vCPUs (Intel Xeon).", "r²SCAN+rVV10 single point, 20 runs (spin-polarised, light settings): from 15 s (12 atoms, 32 k-points) to 4.7 min (24 atoms, 20 k-points) on 4 vCPUs (Intel Xeon), summing to 33 min.", "r²SCAN+rVV10 single point, 9 runs (24 atoms, spin-polarised): from 2.2 min (120 k-points) to 4.9 min (288 k-points) on 16 vCPUs (Intel Xeon), summing to 29 min.", "r²SCAN+rVV10 single point with band energies (24 atoms, 120 k-points, bands at 122 k-points, spin-polarised): 2.7 min on 16 vCPUs (Intel Xeon).", "Together these used 13 vCPU-hours."]}}